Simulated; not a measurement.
{"formula": "Ba5(AsO4)2(SO4)S", "space_group": "Pm", "property": "spin–orbit splittings at the band edges", "method": {"name": "r²SCAN with spin–orbit coupling", "program": "dft", "known_error": "In our tests on 11 semiconductors with no atom heavier than tellurium, r²SCAN's split-off energies were typically 5% under the measured ones (in Carrier and Wei, arXiv:cond-mat/0403409), while its gaps are usually too narrow, and its spin splittings have had only one test against measurement (Sakano et al., arXiv:1205.3005)."}, "notes": ["The bands, and so the gap, were made self-consistent with spin–orbit coupling, with no atom moved.", "Coordinates of k are in the reciprocal axes of the conventional cell.", "The remaining notes are on the crystal's structure and ground state.", "The gap in r²SCAN is typically 20 to 30% too narrow, by our tests."], "structure": {"cell": {"a": 10.541, "b": 7.735, "c": 10.565, "beta": 119.77}, "sites": [["Ba", "1a", 0, 0, 0], ["Ba", "1a", 0.2151, 0, 0.4712], ["Ba", "1a", 0.463, 0, 0.2425], ["Ba", "1b", 0.2358, 0.5, 0.0109], ["Ba", "1b", 0.462, 0.5, 0.4745], ["Ba", "1b", 0.9797, 0.5, 0.2204], ["Ba", "2c", 0.5622, 0.252, 0.9148], ["Ba", "2c", 0.892, 0.2477, 0.5729], ["As", "1a", 0.2636, 0, 0.8573], ["As", "1a", 0.8141, 0, 0.201], ["As", "1b", 0.6473, 0.5, 0.2804], ["As", "1b", 0.8492, 0.5, 0.8233], ["S", "1a", 0.6066, 0, 0.6574], ["S", "1b", 0.1924, 0.5, 0.6194], ["S", "2c", 0.2289, 0.25, 0.2476], ["O", "1a", 0.0802, 0, 0.7445], ["O", "1a", 0.3555, 0, 0.7626], ["O", "1a", 0.6288, 0, 0.1183], ["O", "1a", 0.6953, 0, 0.8196], ["O", "1a", 0.7046, 0, 0.5936], ["O", "1a", 0.8978, 0, 0.386], ["O", "1b", 0.118, 0.5, 0.7082], ["O", "1b", 0.3539, 0.5, 0.7161], ["O", "1b", 0.5705, 0.5, 0.0964], ["O", "1b", 0.7383, 0.5, 0.8968], ["O", "1b", 0.7522, 0.5, 0.6382], ["O", "1b", 0.8333, 0.5, 0.3671], ["O", "2c", 0.1464, 0.3433, 0.5269], ["O", "2c", 0.3193, 0.1779, 0.9646], ["O", "2c", 0.5135, 0.1567, 0.6105], ["O", "2c", 0.5981, 0.3218, 0.3386], ["O", "2c", 0.8579, 0.1772, 0.137], ["O", "2c", 0.9577, 0.3229, 0.8715]], "relaxed_in": "r²SCAN", "starting_structure": "a calculated one from the Materials Project"}, "values": {"r²SCAN_gap_without_the_coupling_eV": 3.12, "r²SCAN_gap_with_the_coupling_eV": 3.12, "valence_top_at": "near k = (0.33, 0, 0.33)", "conduction_bottom_at": "Γ", "valence_spin_splitting_meV": 0, "valence_spin_splitting_coefficient_α_eV_Å": "under 0.05", "conduction_spin_splitting_meV": 0, "conduction_spin_splitting_coefficient_α_eV_Å": "under 0.05"}, "ground_state": {"method": "r²SCAN", "program": "dft", "energy_above_hull_meV_per_atom": 16, "magnetic_order": "none"}, "notes_on_the_results": {"notes": ["Without the coupling, neither edge is a threefold level that lies clear of the other bands, so no split-off energy is given.", "Spins at the valence edge: the band's two branches lie within 1 meV of each other. Near the zone-boundary point k = (0.5, 0, −0.5) they have no splitting that is linear in k, or one with a coefficient under 0.05 eV Å. The fit gives about 0.020, which is too small to be resolved here.", "Spins at the conduction edge: the band's two branches lie within 1 meV of each other. Near Γ they have no splitting that is linear in k, or one with a coefficient under 0.05 eV Å. The fit gives about 0.009, which is too small to be resolved here."]}, "run_times": {"this_property": ["r²SCAN+SOC single point with band energies (42 atoms, 16 k-points, with a search for the band edges over many further k-points): 6.5 min on 16 vCPUs (AMD EPYC)."]}}